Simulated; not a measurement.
{"formula": "Sm2NiMnO6", "space_group": "P2_1/c", "property": "lattice thermal conductivity", "of": {"temperature_K": 600}, "method": {"name": "the phonons' Boltzmann equation with three-phonon, four-phonon and isotope scattering but none by spins, and wave-like tunnelling between branches, on forces from r²SCAN+U", "program": "Our DFT code, phono3py 4.13 and FourPhonon 1.3, with our own scripts for the force constants", "known_error": "In our test of r²SCAN near 300 K on 7 crystals with such strongly damped phonons, it was typically a factor of 1.4 from the measured value, and mostly too low. None of those was a metal or a magnet, or held hydrogen."}, "notes": ["The crystal is taken as perfectly ordered, and any mixing of its elements on one kind of site, as in a solid solution, would usually lower the conductivity, and greatly if their masses differ widely.", "The conductivity is a mean over directions, for the perfect lattice as it is at 0 K, whether or not that survives to this temperature.", "The force constants were fitted to the forces in 70 randomly displaced supercells, with Born charges found by perturbation theory in our DFT code with PBEsol+U, on the crystal as relaxed in that, with a U of 3.9 eV on Mn and 6.2 eV on Ni.", "The forces are those of the ferromagnetic state that was calculated, at 0 K. Heat that the spins carry is left out, and so is their scattering of phonons. That scattering would lower the lattice's part, above all where the spins are disordered. In our test at 300 K, MnF₂, MnO and MnTe, and NiO and Fe₂O₃ with a U, came out at 0.7 to 1.4 times their measured conductivities, but Cr₂O₃ at 3.4 times.", "The strongest bonds set the cubic forces' share, which says little of a loosely held atom.", "The carriers' medians are weighted by the heat that each mode carries, and that of the free path needn't be the product of the other two. These medians follow whichever modes still carry the heat, so more scattering can raise them.", "Branches are counted from the lowest at each wavevector.", "The phonons' mesh has 315 wavevectors, and a listed mode's share of the heat is that of all its equivalent wavevectors together. The modes nearest Γ also stand for the longer waves that the mesh misses, so their shares, and those of the lowest frequencies, depend on the mesh.", "Tunnelling between branches is in the conductivity, and is left out of the shares of the heat and of the medians.", "The 4f levels of Sm, which scatter phonons and hold heat in a real crystal, are left out.", "The heat capacity and the diffusivity too are the vibrations' alone.", "Wavevectors q are in the reciprocal axes of the conventional cell.", "Our tests of these vibrations against measurement had no crystal with a partly filled 4f shell in the core.", "The remaining notes are on the crystal's structure and ground state.", "Sm is calculated as trivalent, with its 4f electrons held in the core, so their moment and levels are left out. Its PAW file is pslibrary's, regenerated with an added f projector that was set by agreement with VASP.", "Sm's empty 4f level may really lie below the conduction band, and narrow the gap.", "In our tests on oxides, the gap in r²SCAN with a U missed measured ones by 0.5 eV on average, and was about as often too wide as too narrow.", "r²SCAN+U can choose the wrong magnetic order, or give one to a crystal that really has none."], "caution": "Some of these results are doubtful; see the notes after them.", "structure": {"cell": {"a": 5.33, "b": 5.533, "c": 9.277, "beta": 124.92}, "sites": [["Sm", "4e", 0.2351, 0.0594, 0.7494], ["Ni", "2a", 0, 0, 0], ["Mn", "2d", 0.5, 0, 0.5], ["O", "4e", 0.1666, 0.1953, 0.4547], ["O", "4e", 0.259, 0.7141, 0.4519], ["O", "4e", 0.3474, 0.0236, 0.2584]], "relaxed_in": "r²SCAN+U (U = 2.4 eV on Ni and 1.7 eV on Mn)", "starting_structure": "a calculated one from the Materials Project"}, "values": {"conductivity_W_per_m_K": 3.5, "conductivity_by_axis_W_per_m_K": {"a": 3.4, "b": 3.0, "c": 3.7}, "principal_conductivities_W_per_m_K": [3.0, 3.4, 4.0], "isotopically_pure_conductivity_W_per_m_K": 3.5, "conductivity_in_100_nm_grains_W_per_m_K": 2.6, "conductivity_by_axis_within_one_100_nm_grain_W_per_m_K": {"a": 2.6, "b": 2.4, "c": 2.8}, "frequency_below_which_heat_is_carried_in_100_nm_grains_cm-1": {"50%": 71, "90%": 237}, "percent_of_heat_by_the_lowest_three_branches_in_100_nm_grains": 72, "lattice_thermal_diffusivity_mm2_per_s": 1.0, "isochoric_heat_capacity_MJ_per_m3_K": 3.45, "heat_carriers": {"median_free_path_nm": 30, "median_speed_km_per_s": 3.1, "median_lifetime_ps": 7.9, "percent_of_heat_capacity_that_carries_half_the_heat": 0.4}, "frequency_below_which_heat_is_carried_cm-1": {"50%": 58, "90%": 202}, "percent_of_heat_by_frequency_cm-1": {"0 to 50": 33, "50 to 100": 49, "100 to 150": 5, "150 to 200": 2, "200 to 250": 3, "250 to 300": 2, "over 300": 5}, "percent_of_heat_by_branch": {"1": 25, "2": 27, "3": 28, "4": 2, "5": 2, "6": 1, "7 to 60": 15}, "modes_that_carry_the_most_heat": [{"branch": 3, "at": "q = (1/9, 0, 0)", "equivalent_wavevectors": 2, "frequency_cm-1": 53, "speed_km_per_s": 6.0, "lifetime_ps": 18, "percent_of_heat": 4.5}, {"branch": 3, "at": "q = (1/9, 0, −1/5)", "equivalent_wavevectors": 2, "frequency_cm-1": 49, "speed_km_per_s": 5.9, "lifetime_ps": 19, "percent_of_heat": 4.3}, {"branch": 3, "at": "q = (0, 1/7, 1/5)", "equivalent_wavevectors": 4, "frequency_cm-1": 75, "speed_km_per_s": 5.3, "lifetime_ps": 10.0, "percent_of_heat": 3.5}, {"branch": 2, "at": "q = (0, 1/7, 0)", "equivalent_wavevectors": 2, "frequency_cm-1": 32, "speed_km_per_s": 3.6, "lifetime_ps": 30, "percent_of_heat": 3.1}, {"branch": 3, "at": "q = (0, 0, 1/5)", "equivalent_wavevectors": 2, "frequency_cm-1": 57, "speed_km_per_s": 6.1, "lifetime_ps": 11, "percent_of_heat": 3.0}, {"branch": 3, "at": "q = (1/9, 1/7, −1/5)", "equivalent_wavevectors": 4, "frequency_cm-1": 71, "speed_km_per_s": 5.5, "lifetime_ps": 7.7, "percent_of_heat": 2.9}, {"branch": 3, "at": "q = (1/9, 1/7, 0)", "equivalent_wavevectors": 4, "frequency_cm-1": 73, "speed_km_per_s": 5.3, "lifetime_ps": 7.9, "percent_of_heat": 2.8}, {"branch": 2, "at": "q = (0, 0, 1/5)", "equivalent_wavevectors": 2, "frequency_cm-1": 34, "speed_km_per_s": 3.7, "lifetime_ps": 28, "percent_of_heat": 2.8}], "heat_capacity_weighted_anharmonic_linewidth_percent_of_frequency": 4.0, "cubic_forces_at_classical_thermal_displacements_percent_of_harmonic": 20, "four_phonon_percent_of_heat_carrying_phonons_scattering": 8, "tunnelling_percent_of_conductivity": 16}, "ground_state": {"method": "r²SCAN+U", "program": "our DFT code", "energy_above_hull_meV_per_atom": 0, "magnetic_order_without_4f_moments": "ferromagnetic"}, "notes_on_the_results": {"notes": ["The direction of the lowest principal value lies along b.", "The conductivity would be 8% higher without four-phonon scattering, and unchanged in the relaxation-time approximation.", "Our own correction for the longest sound waves, which phono3py's mesh samples poorly, gives 16% of the conductivity.", "The grains' walls are taken to scatter every phonon. The conductivity in grains includes 0.54 W/(m K) of tunnelling, which was calculated again with the walls' scattering added to the modes' widths. The values by axis within one grain include tunnelling.", "Tunnelling isn't calculated again for the mean values without four-phonon scattering and with one isotope of each element, but is held at 0.54 W/(m K).", "By the fitted force constants, the lowest optical mode at Γ is 93 cm⁻¹, with 88% of its kinetic energy on Sm; and the lowest mode of the waves that double the cell, at q = (0, 0, 1/2), is 68 cm⁻¹, moving the atoms mostly along a, with 70% of its kinetic energy on Sm and 15% on O. A mode can be low because its atoms are heavy, so these shares needn't show which atom is held most loosely.", "At 600 K its phonons are strongly damped. Heat then also shifts their frequencies, which is left out, and can change the value by a third or more.", "A separate calculation of its harmonic spectrum, by frozen waves, found no imaginary mode at its own wavevectors."]}, "run_times": {"this_property": ["Drawing of randomly displaced supercells: 2 s on 4 vCPUs (AMD EPYC).", "Our DFT code, r²SCAN+U single point, 74 runs (spin-polarised): from 19 s (60 atoms, 6 k-points) to 74 s (100 atoms, 2×2×2 k-mesh) on 16 vCPUs (AMD EPYC), summing to 46 min.", "Our DFT code, PBEsol+U single point (20 atoms, 36 k-points, spin-polarised): 27 s on 4 vCPUs (AMD EPYC).", "Our DFT code, PBEsol+U single point (20 atoms, 200 k-points, spin-polarised): 27 s on 16 vCPUs (AMD EPYC).", "Our DFT code, PBEsol+U relaxation (20 atoms, 36 k-points, spin-polarised, 6 steps): 44 s on 16 vCPUs (AMD EPYC).", "Our DFT code, PBEsol+U single point with band energies, 3 runs (20 atoms, 200 k-points, spin-polarised): from 27 s (bands at 31 k-points) to 35 s (bands at 10 k-points) on 16 vCPUs (AMD EPYC), summing to 94 s.", "Our DFT code, PBEsol+U DFPT permittivity and Born charges with their ground state (20 atoms, 72 k-points, 384-point k-mesh for the field's response in a reduced basis, spin-polarised): 6.0 min on 16 vCPUs (AMD EPYC).", "phono3py and FourPhonon, phonon Boltzmann transport with three-phonon scattering and randomly sampled four-phonon processes, after a fit of force constants to given forces (20 atoms, 315 three-phonon q-points): 10 min on 16 vCPUs (AMD EPYC).", "Together these used 18 vCPU-hours."]}}